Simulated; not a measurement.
{"step": "cyclo[C(CH)CHCHCHCH]* → cyclo[C(C)CHCHCHCH]* + H*", "face": "Rh(100)", "about": "Part of a network of reactions for the thermal atomic layer deposition of Rh on itself. The slab was cut from the crystal at rev-vdW-DF2's lattice (a = 3.811 Å), and is 7.6 Å thick, with its lowest 60% of atoms held. In rev-vdW-DF2 its surface energy is 14% above that of the lowest face that was tried, (111). In rev-vdW-DF2's tests of this slab with Cl, CO and an adatom, a finer k-mesh than the energies' moved an energy of adsorption by up to 0.01 eV (0.6%), a wider cell (where the site was the same) by 0.007 eV (0.4%), and more held layers by 0.02 eV (1.1%), where the percentages are of those energies' mean size.", "method": "Plane-wave PAW DFT in our DFT code. rev-vdW-DF2 made the structures and vibrations, from starts that learned potentials proposed, and r²SCAN+rVV10, optB88-vdW and RPBE are single points on those structures. optB88-vdW is close kin to rev-vdW-DF2, so their agreement shows little, and RPBE has no dispersion, so it binds large fragments too weakly. A star marks what is adsorbed. Each fragment is alone in its cell on a clean face, where a film that grows is crowded and rough. Energies are electronic, with no zero-point energy unless they say so. The slab is Rh80, with its lowest 48 atoms held, in a cell of 1.16 nm² by 22.5 Å, with a dipole correction. Its k-mesh is 2×2 shifted for structures and 3×3 for energies, which are extrapolated from a Gaussian smearing of 0.2 eV. Each energy had a search for lower electronic states. rev-vdW-DF2's also tested for a magnet, and the other methods have spin only where it found one. Wavenumbers are with the slab held still, so by the reduced mass the stretch of a bond to one of its atoms is too low, by up to about half where that atom is much the lighter. Reactants and products are each at their lowest found, and apart, from runs that aren't among those timed here. Atoms count as bonded within 1.22 times the sum of their covalent radii plus 0.1 Å, and hollows of different stacking aren't told apart.", "search": "The learned potential PET-MAD began 18 scans and 40 guesses with the bonds half made, and refined the lowest, which it also tried at 24 other places. Another learned potential climbed from 32 copies of the lowest tops. DFT tried 1 of the lowest paths, and a lower one may exist. Moves between sites and conformers are taken to be faster than the step. One calculator jumped between all these structures, which is the likely cause of any warning on its trajectory's energy.", "known_errors": ["Against 15 barriers of small molecules on Ru, Rh, Ir and NiAl, derived from measurements (three are those of functionals that match molecular beams, one of them RPBE), the mean absolute error was 0.41 eV (46% of the mean size) in rev-vdW-DF2, 0.50 (55%) in r²SCAN+rVV10, 0.35 (39%) in optB88-vdW and 0.16 (18%) in RPBE. On average rev-vdW-DF2 put the 7 from the gas 0.56 eV (77%) too low, the 5 splittings on the surface 0.29 eV (31%) too low and the 3 recombinations 0.28 eV (22%) too high. In rev-vdW-DF2, 29 differences between them of over 0.2 eV (0.87 on average) were 58% off, and 86% had the right sign. So rev-vdW-DF2 missed our pass mark (0.2 eV and 25%, with differences under 50% off and 85% right in sign). RPBE met it. Trends between faces are barely tested. No measured case had a halogen, a precursor or a large ligand, or was on Mo or a silicide.", "A random 162 steps were searched again on PET-MAD alone, about three times as hard and from another seed. In rev-vdW-DF2 its top was over 0.1 eV lower (about 14% of a typical barrier) in 24, and that much higher in 11. Only 10 of the lower ones were converged saddles that lead to the products, and those were at most 0.5 eV lower.", "As a test of the program alone, VASP made r²SCAN+rVV10 single points on the same structures for 1099 steps of smaller fragments without spin. Its barriers differed from our DFT code's by a mean 0.004 eV (0.6% of their mean size), and by at most 0.03."], "outcome": "The top is a saddle that was converged on DFT's forces, with a negative curvature along its mode. DFT relaxations from its two sides gave the structures before and after it. Those could stop at 0.05 eV/Å, so either may be a shelf and no true minimum.", "top_above_the_reactants_eV": {"rev-vdW-DF2": 0.57, "r²SCAN+rVV10": 0.51, "optB88-vdW": 0.64, "RPBE": 0.62, "range": "0.13 eV, 22% of their mean size (0.13 eV without RPBE)"}, "reaction_energy_eV": {"rev-vdW-DF2": -0.06, "r²SCAN+rVV10": -0.17, "optB88-vdW": 0.02, "RPBE": 0.0, "range": "0.19 eV, of values near zero (0.19 eV without RPBE)", "signs": "too near zero to tell"}, "rates": {"about": "By transition-state theory, at kT/h over the highest in free energy of the top and the two sides, with no tunnelling, diffusion or count of equivalent paths. Where two fragments meet, a constant is per site, and is to be multiplied by both coverages. The adsorbate's atoms vibrate harmonically on a rigid slab, with imaginary modes and those under 50 cm⁻¹ raised to that, which understates the entropy of what is loosely bound.", "°C": [200, 300, 400], "forward": {"rev-vdW-DF2_zero_point_change_to_the_top_eV": -0.13, "rev-vdW-DF2_prefactor_over_the_top_at_300_°C_per_s": "1.2e+13", "log10_rate_constant_per_s": {"rev-vdW-DF2": [8.4, 9.2, 9.9], "r²SCAN+rVV10": [8.9, 9.7, 10.3], "optB88-vdW": [7.6, 8.6, 9.3], "RPBE": [7.8, 8.7, 9.4], "range": [1.3, 1.1, 1.0], "range_without_RPBE": [1.3, 1.1, 1.0]}}, "backward": {"rev-vdW-DF2_zero_point_change_to_the_top_eV": -0.01, "rev-vdW-DF2_prefactor_over_the_top_at_300_°C_per_s": "6.1e+12", "log10_rate_constant_per_s": {"rev-vdW-DF2": [6.2, 7.4, 8.2], "r²SCAN+rVV10": [5.6, 6.9, 7.8], "optB88-vdW": [6.2, 7.4, 8.2], "RPBE": [6.2, 7.4, 8.2], "range": [0.6, 0.5, 0.4], "range_without_RPBE": [0.6, 0.5, 0.4]}}}, "in_rev-vdW-DF2": {"apart": {"cyclo[C(CH)CHCHCHCH]*": "C to 2 Rh (×2); C to 1 Rh (×4)", "cyclo[C(C)CHCHCHCH]*": "C to 4 Rh; C to 2 Rh; C to 1 Rh (×4)", "H*": "H to 2 Rh"}, "along_the_path": {"before": {"eV_against_the_top_on_the_structures_mesh": -0.54, "parting_C1–H2_Å": 1.11, "bonded": "C to 2 Rh (×2); C to 1 Rh (×4)"}, "top": {"eV_against_the_top_on_the_structures_mesh": 0.0, "parting_C1–H2_Å": 1.56, "bonded": "C to 4 Rh; H to 1 Rh; C to 2 Rh; C to 1 Rh (×4)"}, "after": {"eV_against_the_top_on_the_structures_mesh": -0.65, "parting_C1–H2_Å": 2.98, "bonded": "C to 4 Rh; H to 2 Rh; C to 2 Rh; C to 1 Rh (×4)"}}, "at_the_top": {"bonds_to_the_slab_Å": {"C1–Rh(s)": [2.01, 2.01, 2.43, 2.54], "H2–Rh(s)": [1.64], "C3–Rh(s)": [2.32, 2.41], "C4–Rh(s)": [2.09], "C6–Rh(s)": [2.21], "C8–Rh(s)": [2.2], "C10–Rh(s)": [2.11]}, "own_bonds_Å": {"C1–C3": 1.45, "C3–C4": 1.48, "C4–C6": 1.47, "C6–C8": 1.48, "C3–C10": 1.48, "C8–C10": 1.47}, "bader_charge_e": -0.47, "bader_charges_e": {"C1": -0.31, "C3": -0.07, "C4": -0.09, "C6": -0.09, "C8": -0.09, "C10": -0.1}, "work_function_eV": {"clean": 5.37, "with_it": 4.7}, "d_band_centre_of_the_bonded_atoms_when_clean_eV": -1.69, "largest_move_of_a_slab_atom_Å": 0.21, "wavenumbers_cm-1": "770i 120 150 229 315 361 395 416 431 540 588 607 702 724 735 749 801 853 861 919 948 1009 1124 1166 1220 1244 1276 1294 1811 3028 3039 3059 3066", "structure_Å": "C1 0.00 0.00 1.20; H2 0.86 -1.15 1.80; C3 -1.29 0.02 1.85; C4 -2.14 1.23 2.00; H5 -1.77 2.13 2.49; C6 -3.54 0.79 2.07; H7 -4.27 1.35 2.67; C8 -3.56 -0.69 2.08; H9 -4.31 -1.21 2.68; C10 -2.17 -1.16 2.03; H11 -1.84 -2.09 2.50; Rh(s) -1.64 -1.33 -0.01; Rh(s) -1.66 1.47 -0.03; Rh(s) 1.11 -1.35 0.20; Rh(s) 1.03 1.37 0.14; Rh(s) -4.30 1.40 0.09; Rh(s) -4.29 -1.28 0.09"}}, "run_times": ["a search for a fragment's poses with the learned potential PET-MAD (91 atoms): 742 s on 16 vCPUs (AMD EPYC).", "a search for a step's saddles with the learned potential PET-MAD (91 atoms): 714 s on 16 vCPUs (AMD EPYC).", "rev-vdW-DF2 search for a saddle and its ends in our DFT code, with the learned potential PET-MAD choosing the steps (91 atoms): 498 s on 16 vCPUs (AMD EPYC).", "rev-vdW-DF2 relaxation of a slab in our DFT code (80 atoms): 67 s on 16 vCPUs (Intel Xeon).", "rev-vdW-DF2 single point on a slab in our DFT code, with a search for lower electronic states, 3 runs (80 to 91 atoms): 26 to 531 s each on 16 vCPUs (AMD EPYC).", "r²SCAN+rVV10 single point on a slab in our DFT code, with a search for lower electronic states, 2 runs (80 to 91 atoms): 224 to 309 s each on 16 vCPUs (AMD EPYC, Intel Xeon).", "optB88-vdW single point on a slab in our DFT code, with a search for lower electronic states, 2 runs (80 to 91 atoms): 55 to 98 s each on 16 vCPUs (AMD EPYC, Intel Xeon).", "RPBE single point on a slab in our DFT code, with a search for lower electronic states, 2 runs (80 to 91 atoms): 41 to 97 s each on 16 vCPUs (Intel Xeon).", "searches for saddles and their ends with a learned potential, and not DFT (91 atoms): 22 s on one shared H100.", "rev-vdW-DF2 force constants of an adsorbate by finite differences in our DFT code, 2 runs (91 atoms): 606 to 1,156 s each on 16 vCPUs (AMD EPYC, Intel Xeon)."]}